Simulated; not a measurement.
{"formula": "LaZn2Al2", "space_group": "P4/nmm", "property": "relaxed structure and formation energy", "method": {"name": "r²SCAN", "program": "dft", "known_error": "On alloys and other crystals with few anions or none in our tests, it missed measured formation enthalpies by 0.05 eV per atom and volumes by 1.5% on average. Its competing phases and elements may have used any of our builds. Put on one zero, their energies agreed within 0.13 meV per atom in nine of ten, but about one magnetic run in fifty ended in another state."}, "notes": ["A learned potential took the relaxation's first steps, and DFT finished it. No distortion of lower symmetry was looked for, except any that an order of spins or orbitals brings, so the crystal may be unstable against one.", "The hull is built from a list of measured and predicted phases of these elements, in the same method. Most of those were relaxed by a learned potential and then loosely by DFT, which in a few left the potential's cell as it was.", "The states at the Fermi level are averaged over about 0.1 eV.", "A label such as Zn1 counts that element's sites, in the structure's order.", "The formation energy is relative to double hcp La, hcp Zn and fcc Al."], "values": {"formation_energy_eV_per_atom": -0.483, "energy_above_hull_meV_per_atom": 24, "cohesive_energy_eV_per_atom": 3.29, "band_gap_eV": 0.0, "states_at_fermi_level_per_eV_per_atom": 0.3, "unenhanced_sommerfeld_coefficient_mJ_per_K2_per_mol_of_atoms": 0.71, "density_g_per_cm3": 5.4, "volume_Å3_per_atom": 19.89, "magnetic_order": "none", "dimensions_of_bonding": 3, "is_polar": false, "nearest_neighbours_Å": {"Zn–Al": 2.51, "La–Al": 3.3}, "neighbours": {"La": "8 Al (4 at 3.30 and 4 at 3.47 Å) and 8 Zn (4 at 3.30 and 4 at 3.41 Å)", "Zn1": "4 Al at 2.56 Å, 4 Zn at 3.05 Å and 4 La at 3.41 Å [distorted cuboctahedron]", "Zn2": "5 Al (1 at 2.51 and 4 at 2.60 Å) and 4 La at 3.30 Å", "Al1": "4 Zn at 2.60 Å, 4 Al at 3.05 Å and 4 La at 3.47 Å [distorted cuboctahedron]", "Al2": "5 Zn (1 at 2.51 and 4 at 2.56 Å) and 4 La at 3.30 Å"}, "lowest_mixture_of_other_formulas": [{"formula": "La2Zn5Al3", "space_group": "Ibam", "share_of_atoms": 0.5, "formation_energy_eV_per_atom": -0.456, "structure_is_from": "Alexandria"}, {"formula": "La2Zn3Al5", "space_group": "Ibam", "share_of_atoms": 0.5, "formation_energy_eV_per_atom": -0.487, "structure_is_from": "Alexandria"}], "energy_above_that_mixture_meV_per_atom": -11}, "measured": ["Measured on LaAl2Zn2 (I4/mmm): volume 20.29 Å³/atom (diffraction)."], "structure": {"origin_choice": 2, "cell": {"a": 4.311, "c": 10.703}, "sites": [["La", "2c", 0.25, 0.25, 0.2464], ["Zn", "2a", 0.75, 0.25, 0], ["Zn", "2c", 0.25, 0.25, 0.6359], ["Al", "2b", 0.75, 0.25, 0.5], ["Al", "2c", 0.25, 0.25, 0.8707]], "relaxed_in": "r²SCAN", "before_relaxation": {"source": "a calculated one from the Alexandria database", "space_group": "P4/nmm", "origin_choice": 2, "cell": {"a": 4.325, "c": 10.779}, "sites": [["La", "2c", 0.25, 0.25, 0.2478], ["Zn", "2a", 0.75, 0.25, 0], ["Zn", "2c", 0.25, 0.25, 0.6361], ["Al", "2b", 0.75, 0.25, 0.5], ["Al", "2c", 0.25, 0.25, 0.8686]]}}, "notes_on_the_results": {"notes": ["The crystal lies 24 meV per atom above another structure of this formula, a measured one (COD 1523892) in space group I4/mmm. That structure has a formation energy of −0.507 eV per atom and 19.8 Å³ per atom, and is listed with 5 atoms in its primitive cell. On its own mesh of k-points, that structure's gap is zero in r²SCAN.", "No lower state came from starting with parallel or opposed spins."]}, "run_times": {"relaxation_and_ground_state": ["The learned potential PET-MAD, first guess at the structure, which DFT may not use (10 atoms): 24 s on 4 vCPUs (Intel Xeon).", "r²SCAN single point, 8 runs (10 atoms): from 10 s (196 k-points, light settings) to 33 s (192 k-points, spin-polarised, light settings) on 4 vCPUs (Intel Xeon), summing to 2.6 min.", "r²SCAN single point, 4 runs (20 atoms, spin-polarised, light settings): from 5 s (98 k-points) to 15 s (96 k-points) on 16 vCPUs, summing to 39 s.", "r²SCAN relaxation (10 atoms, 196 k-points, 5 steps): 22 s on 4 vCPUs (Intel Xeon).", "r²SCAN single point with band energies (10 atoms, 256 k-points, bands at 130 k-points): 12 s on 16 vCPUs (Intel Xeon).", "Together these used 27 vCPU-minutes."]}}